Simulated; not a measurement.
{"formula": "In2HfI2Br4", "space_group": "C2/m", "property": "effective masses", "method": {"name": "r²SCAN+rVV10 without spin–orbit coupling or phonons, as the bare bands' conductivity masses, averaged over each edge's carriers at 300 K", "program": "The DFT code and BoltzTraP2 26.3.1", "known_error": "In our tests against HSE06 with spin–orbit coupling, r²SCAN's mean masses were 8% off for the electrons of 12 semiconductors and 13% off for the holes of nine, which were mostly too light."}, "notes": ["A carrier's mass is the harmonic mean over directions.", "The distance to the next band is the least at one k-point, among the states within 0.1 eV of the edge.", "Spin–orbit coupling on its heavy atoms can change the masses markedly.", "Coordinates of k are in the reciprocal axes of the conventional cell.", "The remaining notes are on the crystal's structure and ground state.", "The gap of a halide in r²SCAN+rVV10 is typically 25 to 35% too narrow, by our tests.", "With spin–orbit coupling a gap in r²SCAN+rVV10 is usually too narrow, so it needn't be nearer the real one than the gap without."], "values": {"electron_mass_mₑ": 1.6, "electron_masses_by_direction_mₑ": {"at 11° from the normal to the bc plane": 1.0, "along b": 2.1, "at 11° from c": 2.6}, "electron_density_of_states_mass_mₑ": 2.6, "effective_density_of_conduction_states_at_300_K_per_cm3": 1e+20, "conduction_bottom_at": "Γ", "distance_to_the_next_conduction_band_eV": 0.0, "hole_mass_mₑ": 1.1, "hole_masses_by_direction_mₑ": {"along b": 0.71, "at 13° from a": 1.2, "at 13° from the normal to the ab plane": 1.8}, "hole_density_of_states_mass_mₑ": 1.9, "effective_density_of_valence_states_at_300_K_per_cm3": 6.3e+19, "valence_top_at": "zone-boundary point k = (0.5, 0.5, −0.5)", "distance_to_the_next_valence_band_eV": 0.25}, "structure": {"cell": {"a": 13.531, "b": 7.341, "c": 7.408, "beta": 123.75}, "sites": [["In", "4i", 0.2458, 0, 0.7975], ["Hf", "2a", 0, 0, 0], ["I", "4i", 0.2492, 0, 0.3244], ["Br", "8j", 0.0332, 0.2481, 0.7891]], "relaxed_in": "r²SCAN+rVV10", "starting_structure": "a calculated one from the Alexandria database"}, "ground_state": {"method": "r²SCAN+rVV10", "program": "dft", "energy_above_hull_meV_per_atom": 13, "magnetic_order": "none"}, "run_times": {"this_property": ["r²SCAN+rVV10 single point with band energies, 5 runs (9 atoms, 3×3×3 k-mesh): from 12 s (bands at 56 k-points) to 29 s (bands at 320 k-points) on 16 vCPUs (Intel Xeon), summing to 95 s.", "BoltzTraP2, band interpolation and Boltzmann transport (9 atoms, 5 bands, 569 irreducible k-points): 5 s on 4 vCPUs (AMD EPYC).", "Together these used 26 vCPU-minutes."]}}